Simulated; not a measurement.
{"formula": "C3H4KN7O", "space_group": "P2_1", "property": "surface energy and band edges", "of": {"face": "(1 0 0)", "termination": "2 H, with CN (out of CH2N) at 0.40 Å, half a plane of N4O2 at 0.96 Å, C at 1.28 Å, 2 H (out of CH2N) at 1.47 Å and C at 1.95 Å beneath it as cut"}, "method": {"name": "r²SCAN+rVV10 on a slab, with HSE06 for the band edges that are marked so", "program": "dft", "known_error": "In our tests on ten faces, ionisation energies were on average 0.4 eV off in HSE06 and 0.8 in r²SCAN, and up to 1.1 and 1.7 too low (MgO), and seven faces' affinities 0.3 and 0.4 eV off on average, and up to 0.9 and 1.2; the surface energy is untested."}, "notes": ["Layers, chains or molecules can stay where the learned potential left them, with forces under the limit, so the outer atoms' moves are unsure.", "The cut isn't flat, but goes round some atoms.", "The cut breaks 4.3 K–N (2.97 to 3.02 Å) and 2.1 K–O (2.67 Å) bonds per nm², besides 2.1 H···N (1.72 Å) hydrogen bonds, for the two new faces together.", "The slab is bare and stoichiometric. A learned potential (PET-OMat) chose its cut and starting positions, from which r²SCAN+rVV10 relaxed it, with its middle held. A reconstruction may have been missed.", "The remaining notes are on the crystal's structure and ground state.", "The gap in r²SCAN+rVV10 is typically 20 to 30% too narrow, by our tests."], "structure": {"cell": {"a": 3.61, "b": 12.369, "c": 7.589, "beta": 94.21}, "sites": [["K", "2a", 0.0134, 0, 0.165], ["C", "2a", 0.2068, 0.7942, 0.8429], ["C", "2a", 0.3597, 0.142, 0.8106], ["C", "2a", 0.3934, 0.7506, 0.0027], ["O", "2a", 0.4762, 0.5459, 0.5735], ["N", "2a", 0.038, 0.3092, 0.4167], ["N", "2a", 0.0788, 0.4017, 0.3354], ["N", "2a", 0.0725, 0.895, 0.8292], ["N", "2a", 0.1398, 0.739, 0.6923], ["N", "2a", 0.3669, 0.2399, 0.738], ["N", "2a", 0.4906, 0.6449, 0.024], ["N", "2a", 0.4778, 0.8116, 0.1445], ["H", "2a", 0.2544, 0.2661, 0.6133], ["H", "2a", 0.2491, 0.0714, 0.7418], ["H", "2a", 0.3308, 0.5062, 0.4805], ["H", "2a", 0.3495, 0.6145, 0.5917]], "relaxed_in": "r²SCAN+rVV10", "starting_structure": "a measured one from the Crystallography Open Database", "slab": {"atoms": 192, "thickness_A": 21.6, "surface_cell": {"a": 7.59, "b": 12.37, "gamma": 90.0}}}, "values": {"surface_energy_J_per_m2": 0.26, "ionisation_energy_eV": 6.16, "electron_affinity_eV": 1.82, "ionisation_energy_hse06_eV": 6.61, "electron_affinity_hse06_eV": 1.35, "gap_at_face_eV": 4.34, "tensile_surface_stress_averaged_over_directions_N_per_m": 0.1, "outer_atoms_move_out_from_slab_middle_A": {"H": {"least": -0.58, "greatest": -0.4}}}, "ground_state": {"method": "r²SCAN+rVV10", "program": "dft", "energy_above_hull_meV_per_atom": 187, "magnetic_order": "none"}, "notes_on_the_results": {"notes": ["Another cut of this face gives 0.3 J/m²."]}, "run_times": {"this_property": ["The learned potential PET-OMat, first guess at the structure, which DFT may not use (32 atoms): 16 s on 4 vCPUs (AMD EPYC).", "The learned potential PET-OMat, screening and relaxations of candidate slabs, 5 runs (at most 128 atoms): from 5.5 min (1 face) to 21 min (13 faces) on 16 vCPUs, summing to 46 min.", "r²SCAN+rVV10 single point, 28 runs: from 10 s (32 atoms, 54 k-points) to 13 min (192 atoms, 35 k-points, cell with vacuum) on 16 vCPUs, summing to 55 min.", "r²SCAN+rVV10 relaxation in a fixed cell, 10 runs (cell with vacuum): from 93 s (64 atoms, 10 k-points, 13 steps) to 7.4 min (192 atoms, 6 k-points, 8 steps) on 16 vCPUs, summing to 32 min.", "r²SCAN+rVV10 single point with band energies, 5 runs (cell with vacuum): from 46 s (96 atoms, 12 k-points, bands at 21 k-points) to 5.8 min (192 atoms, 6 k-points, bands at 14 k-points) on 16 vCPUs (Intel Xeon), summing to 17 min.", "r²SCAN+rVV10 single point with band energies, 2 runs (32 atoms, bands at 1 k-point): 26 s (20 k-points) and 29 s (24 k-points) on 4 vCPUs (Intel Xeon).", "HSE06 single point with band energies (32 atoms, 20 k-points, bands at 2 k-points): 34 s on 16 vCPUs (AMD EPYC).", "HSE06 single point, 5 runs (cell with vacuum): from 59 s (64 atoms, 4 k-points) to 2.3 min (128 atoms, 2 k-points) on 16 vCPUs, summing to 8.2 min.", "Together these used 42 vCPU-hours.", "These runs were for 9 cuts of its faces together."]}}